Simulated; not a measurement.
{"film": "amorphous In–Ga–Zn oxide (In:Ga:Zn = 1:2:1)", "defect": "one added H", "method": "Plane-wave PAW DFT in VASP 6.6.1, with the potentials In_d, Ga_d_GW, Zn, O and H, at 450 eV, in a periodic amorphous cell of about 72 metal atoms, made self-consistent at the one k-point (¼, ¼, ¼). Each run begins with a rough one in PBEsol, which in a charged cell gives a BRMIX warning, as it starts from neutral atoms. Every run is a single point at a structure that r²SCAN relaxed in our DFT code, in a cell that a learned potential had quenched. A defect's structure is a minimum from a search about one site. It needn't be the lowest there, nor its charge the stable one. The cell has one defect for about 100 O, and a uniform background cancels any charge. Its O are matched to the perfect film's by the least movement, which also names any vacant site, and a distance from the defect is from the nearest of that site and its H. r²SCAN and LAK are meta-GGAs, and HSE06 is a screened hybrid. A quadrupole coupling, as NMR sees it, is C_Q = eQV_zz/h, where V_zz is the largest principal value in size of the electric field gradient at the nucleus, with the atoms at rest and no spin. η is that tensor's asymmetry, from 0 to 1, and near 1 the sign of C_Q means little. Q is 2.85783 for ²H, −25.58 for ¹⁷O, 772 for ¹¹⁵In, 107 for ⁷¹Ga and 122 for ⁶⁷Zn, in mb (Pyykkö, Mol. Phys. 116, 1328, 2018), the last good to 8%. The cores are frozen, so their polarisation is left out. The atoms described are any H, any hydroxyl's O, the nearest metal to any H on metal and, where electrons are trapped, the nearby metal or pair of metals whose spheres gain most s electrons in r²SCAN. Beside an H, those must also match the metals that hold the electrons in our DFT code. If that leaves no O or no metal, the most changed one is added, which is that within 4 Å whose 1s level the defect moves most, up or down. In, Ga and Zn count as bonded to O within 2.65, 2.35 and 2.5 Å, and to H within 2.45, 2.2 and 2.25, and H to O within 1.3.", "film's_making": "The film is modelled by 8 cubic, periodic and stoichiometric cells of 171 atoms, with no surface and no hydrogen of their own. A learned potential cooled each from a melt, at 10 K/ps from 1,900 to 700 K, at no pressure. r²SCAN relaxed the cells to zero pressure, though a cube keeps a shear stress of about 1 GPa, and aged them: it put a vacancy (neutral, and +2) or a proton at each O, or a hydride beside each metal atom, relaxed, undid that and relaxed again, and kept any form that was over 0.04 eV lower with no O–O or metal–metal bond. A wider search can still find lower ones. A sputtered or ALD film isn't made so, and its structure may differ.", "known_errors": "Against PySCF's r²SCAN with all electrons in 11 small molecules, the gradients at In, Ga and Zn were on average 10 to 12% too small with the usual potentials, and 2 to 4% with semicore ones, which free the next s and p shells. With either they were about 4% too small at O, and 3% too large at H. In four cells of amorphous InGaZnO₄, semicore potentials raised In's by 10%, Ga's by 9% and Zn's by 4%. No value here is corrected for that. In five defects' cells with the usual potentials, a cutoff of 600 eV or four k-points moved an element's in r²SCAN by under 1% on average. No larger cell was tried, and no second code has repeated a film.", "lab_check": "Against seven measured couplings of Zn, Ga and O in crystalline oxides and hydroxides, r²SCAN's median miss was 20%, which misses our bar of 15%, LAK's 20% and HSE06's 18%. r²SCAN's were 20 to 26% too small at three Ga, 43% at the one Zn, and up to 17% too large at three O. With semicore potentials, which we tried afterwards, its median miss was 18%. We found none at In or H, or in a film.", "series": "Quadrupole couplings: added H atoms in amorphous In–Ga–Zn oxide (In:Ga:Zn = 1:2:1)", "cell": {"name": "cell 4, site 81", "atoms_with_no_defect": "In18 Ga36 Zn18 O99", "side_Å": 12.97, "film's_density_g/cm³": 5.66}, "charge": "−1", "hydrogen_is": "a hydroxyl", "atoms_within_4_Å_of_the_defect_or_described_below,_by_their_numbers_in_this_cell,_xyz_in_Å": "H 171: 0.00 0.00 0.00; O 81: -0.74 -0.41 0.55; O 96: 1.13 0.20 -1.13; Ga 26: 0.26 -1.72 1.47; In 7: -2.17 0.28 -1.14; Ga 37: 0.73 -1.38 -2.12; O 123: 1.51 1.59 1.55; O 149: -0.99 2.05 -1.46; O 105: -1.13 -1.20 -2.25; In 17: 2.75 0.39 0.29; O 150: 2.06 -1.30 1.47; Ga 20: 0.72 1.82 -2.08; In 13: -0.80 2.41 1.41; Zn 58: 0.94 0.59 3.15; O 97: -0.12 -1.12 3.21; O 138: 1.40 -2.93 -1.49; O 158: -0.13 -3.41 1.11; In 2: -2.08 -0.15 3.21; O 77: -0.79 1.56 3.46; O 118: 1.93 3.06 -1.47; O 162: -3.78 -0.94 -0.53; O 135: -3.38 2.06 -0.53", "about_this_form": ["In r²SCAN this form's highest filled level lies over the conduction edge or within 0.3 eV of it, so in a larger cell the band may take its electrons.", "Its H is bonded as at charge +1, and metals nearby trap the two further electrons. Except in Ga-rich films with no In, such forms nearly always lie over their site's form at +1 in HSE06, even with the Fermi level at the conduction edge.", "The film doesn't go back once this defect is undone, so its changes include a lasting rearrangement."], "nuclei": [{"nucleus": "²H of atom 171", "is": "a hydroxyl's H", "neighbours_(and_how_many_O_each_metal_has)": "nearest O at 1.003 and 1.60 Å; its O has Ga at 1.89 Å (4 O), In at 2.31 Å (6 O)", "C_Q_MHz": {"r²SCAN": 0.182, "LAK": 0.178, "HSE06": 0.183}, "η": {"r²SCAN": 0.17, "LAK": 0.18, "HSE06": 0.17}}, {"nucleus": "¹⁷O of atom 81", "is": "a hydroxyl's O", "neighbours_(and_how_many_O_each_metal_has)": "Ga at 1.89 Å (4 O), In at 2.31 Å (6 O); H at 1.003 Å", "from_the_defect_Å": 1.0, "in_the_perfect_film": "Ga at 1.89 Å (4 O), In at 2.14 Å (6 O), In at 2.18 Å (5 O), In at 2.47 Å (6 O)", "moved_from_there_Å": 0.59, "in_the_perfect_film_in_r²SCAN": {"C_Q_MHz": 2.93, "η": 0.98}, "C_Q_MHz": {"r²SCAN": 5.96, "LAK": 5.92, "HSE06": 6.14}, "η": {"r²SCAN": 0.37, "LAK": 0.47, "HSE06": 0.36}}, {"nucleus": "¹¹⁵In of atom 13", "is": "a metal with a share of the trapped electrons", "neighbours": "O at 2.22, 2.23 and 2.45 Å; nearest metal Ga at 2.95 Å", "from_the_defect_Å": 2.9, "in_the_perfect_film": "O at 2.15, 2.15, 2.17, 2.18 and 2.18 Å; nearest metal Zn at 2.90 Å", "moved_from_there_Å": 0.5, "s_electrons_gained_in_r²SCAN": 0.36, "in_the_perfect_film_in_r²SCAN": {"C_Q_MHz": 236, "η": 0.01}, "C_Q_MHz": {"r²SCAN": 249, "LAK": 253, "HSE06": 257}, "η": {"r²SCAN": 0.48, "LAK": 0.59, "HSE06": 0.54}}], "other_atoms_within_4_Å": {"columns": "the atom (and its neighbours), its distance from the defect in Å, C_Q in MHz in the perfect film in r²SCAN, the same here in r²SCAN, LAK and HSE06, and η here in r²SCAN", "rows": ["O 96 (InGa2) 1.60 5.76 4.59 4.37 4.76 0.08", "Ga 26 (4 O) 2.28 24.4 -22.1 -22.2 -22.8 0.41", "In 7 (6 O) 2.46 157 215 213 226 0.40", "Ga 37 (4 O) 2.63 -14.2 -16.3 -16.3 -17.1 0.73", "O 123 (In3Zn) 2.69 -2.13 2.37 2.16 2.69 0.73", "O 149 (InGa2, was In2Ga2) 2.70 2.99 4.97 4.71 5.38 0.33", "O 105 (InGa2) 2.79 6.02 5.68 5.18 5.94 0.26", "In 17 (5 O, was 6 O) 2.79 -189 217 214 226 0.81", "O 150 (InGa2) 2.85 5.77 5.33 4.98 5.54 0.41", "Ga 20 (4 O) 2.86 -19.7 18.1 18.1 18.8 0.51", "Zn 58 (4 O) 3.34 22.9 19.9 20.3 20.1 0.55", "O 97 (In2GaZn) 3.40 -1.43 1.72 1.64 1.83 0.39", "O 138 (Ga2Zn) 3.57 5.62 5.31 4.94 5.48 0.71", "O 158 (InGaZn) 3.58 4.33 4.52 4.15 4.75 0.75", "In 2 (5 O, was 6 O) 3.83 -162 180 179 191 0.76", "O 77 (In2Zn2) 3.88 -1.97 1.68 1.66 2.07 0.85", "O 118 (Ga2Zn, was InGa2Zn) 3.90 -3.46 -3.58 -3.35 -3.76 0.69", "O 162 (In2Ga) 3.93 4.50 4.58 4.27 4.75 0.40", "O 135 (InGa2) 3.99 3.31 4.07 3.86 4.36 0.88"]}, "run_times": ["r²SCAN ground state, with core levels and field gradients, in VASP, 2 runs (171 to 172 atoms): 945 to 1,137 s each on 16 vCPUs (AMD EPYC).", "LAK ground state, with core levels and field gradients, in VASP (172 atoms): 1,316 s on 16 vCPUs (AMD EPYC).", "HSE06 ground state, with core levels and field gradients, in VASP (172 atoms): 3,567 s on 16 vCPUs (Intel Xeon)."]}